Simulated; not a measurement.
{"formula": "SiC", "space_group": "F-43m", "property": "a dopant's or impurity's charge states, levels and formation energy", "of": {"defect": "interstitial As"}, "series": ["Guests between the atoms in SiC (F-43m)", "As between the atoms in different crystals"], "results": {"r²SCAN": {"method": {"name": "r²SCAN supercell at one k-point, searched from several starting structures in PBEsol, corrected for its size, and set against HSE06's band edges, with the energies of the states that are stable or nearly so from a larger supercell of 144 atoms", "program": "VASP 6.6.1 for the supercells and the alignment of the band edges, and our DFT code for the host's permittivities, gap in HSE06 and competing phases, with our own scripts for the search, the relaxations and the size correction", "known_error": "As it's run here, against 10 measured levels of interstitials (all in Si or Ge), this method was 0.08 eV off on average, or 7% of the gap (18% at worst), where guessing mid-gap is 27% off. Any that it didn't find in the gap (2) count as at its edge. That passed our mark. The tests of the method as it's run here weren't blind: the calculation, and our rules for which values count, were refined after results on those cases had been seen, though nothing was fitted to them. Formation energies were checked only for 8 interstitial 3d metals in Si, and were 0.43 eV (16%) from measured ones on average, and mostly too low.", "formation_energies": "They are VASP's, all lowered by 0.02 eV, which is our DFT code's difference from it on single points at a charge of +2, each with its own elements. That is because VASP's PAW files here are lighter."}, "values": {"host_band_gap_in_HSE06_eV": 2.23, "stable_charges": [5, 2, 1, 0], "further_charges_may_be_stable": true, "transition_levels": [{"charges": "+5/+2", "below_conduction_band_eV": 1.47}, {"charges": "+2/+1", "above_valence_band_eV": 1.23, "below_conduction_band_eV": 0.99}, {"charges": "+1/0", "above_valence_band_eV": null, "below_conduction_band_eV": null}], "formation_energy_with_fermi_level_at_valence_band_top_eV": {"+3": 5.62, "+2": 6.29, "+1": 7.53, "0": null}, "formation_energy_with_fermi_level_in_mid_gap_eV": 8.52, "growth_for_these_energies": {"favours_the_defect": "most", "chemical_potentials_from_elements_at_0_K_eV": {"As": 0.0}, "in_equilibrium_with": ["elemental As"]}, "unpaired_electrons": {"+5": 0, "+2": 1, "+1": 2}}, "bader_charges": {"method": "Bader's partition of r²SCAN's density in our DFT code, on VASP's structures and spins, in units of e. They are usually much smaller than formal charges.", "by_the_cell's_charge": {"+5": {"guest": 1.48, "nearest_neighbours": [{"element": "C", "count": 4, "mean_charge": -2.36, "in_the_perfect_crystal": -2.89}]}, "+2": {"guest": -2.0, "nearest_neighbours": [{"element": "Si", "count": 4, "mean_charge": 2.84, "in_the_perfect_crystal": 2.89}]}, "+1": {"guest": -1.97, "nearest_neighbours": [{"element": "Si", "count": 4, "mean_charge": 2.83, "in_the_perfect_crystal": 2.89}]}}}, "second_code": {"method": "Our DFT code repeated the stable states in r²SCAN as single points on VASP's structures and spins, with its own PAW files and its own energies of the elements. It then searched each for a lower electronic state, with the spin free and the atoms held. The structures, the band edges, any change in a larger supercell and any hydrogen-like estimate are taken from the first calculation, so those aren't checked.", "levels_above_valence_band": {"(+5/+2)": {"difference_as_percent_of_the_gap": 1.3}, "(+2/+1)": {"VASP_eV": 1.23, "dft_eV": 1.26, "difference_as_percent_of_the_gap": 1.1}}, "formation_energy_from_the_elements_in_mid_gap": {"VASP_eV": 8.54, "dft_eV": 8.52, "difference_as_percent": -0.2}, "search_by_charge": {"+5": "It found no state more than 0.05 eV lower.", "+2": "It found no state more than 0.05 eV lower.", "+1": "It found no state more than 0.05 eV lower."}}}, "HSE06": {"method": {"name": "HSE06 supercell at one k-point, with the atoms relaxed from where r²SCAN left them after a search in PBEsol, and corrected for its size, with r²SCAN's changes of energy in a larger supercell of 144 atoms", "program": "Our DFT code, after the semilocal runs in VASP 6.6.1, with our own scripts for the search, the relaxations and the size correction", "known_error": "As it's run here, against 9 measured levels of interstitials (all in Si or Ge), this method was 0.13 eV off on average, or 12% of the gap (28% at worst), where guessing mid-gap is 26% off. Any that it didn't find in the gap (2) count as at its edge. That missed our pass mark, since it lacked over a fifth of the levels. It gave no value for 1 more. The tests of the method as it's run here weren't blind: the calculation, and our rules for which values count, were refined after results on those cases had been seen, though nothing was fitted to them."}, "values": {"host_band_gap_eV": 2.23, "stable_charges": [5, 2, 1, 0], "further_charges_may_be_stable": true, "transition_levels": [{"charges": "+5/+2", "below_conduction_band_eV": 1.46}, {"charges": "+2/+1", "above_valence_band_eV": 1.17, "below_conduction_band_eV": 1.05}, {"charges": "+1/0", "above_valence_band_eV": null, "below_conduction_band_eV": null}], "capture_of_a_carrier": {"charge_before": 1, "captures": "hole", "zero_phonon_line_eV": 1.17, "relaxation_energy_eV": 0.41, "mean_phonon_energy_meV": 125, "huang_rhys_factor": 3.3, "classical_barrier_to_nonradiative_capture_eV": 0.36, "emission_peak_if_radiative_eV": 0.76, "emission_width_at_300_K_eV": 0.54}}}, "DD-RSH-CAM": {"method": {"name": "DD-RSH-CAM supercell at one k-point, with the atoms relaxed from where r²SCAN left them after a search in PBEsol, and corrected for its size, with r²SCAN's changes of energy in a larger supercell of 144 atoms", "program": "Our DFT code, after the semilocal runs in VASP 6.6.1, with our own scripts for the search, the relaxations and the size correction", "known_error": "As it's run here, against 9 measured levels of interstitials (all in Si or Ge), this method was 0.23 eV off on average, or 20% of the gap (54% at worst), and mostly too high, where guessing mid-gap is 26% off. Any that it didn't find in the gap (2) count as at its edge. That missed our pass mark, since it lacked over a fifth of the levels. It gave no value for 1 more. The tests of the method as it's run here weren't blind: the calculation, and our rules for which values count, were refined after results on those cases had been seen, though nothing was fitted to them."}, "values": {"host_band_gap_eV": 2.44, "stable_charges": [5, 2, 1, 0], "transition_levels": [{"charges": "+5/+2", "below_conduction_band_eV": 1.52}, {"charges": "+2/+1", "above_valence_band_eV": 1.32, "below_conduction_band_eV": 1.12}, {"charges": "+1/0", "above_valence_band_eV": 2.41, "below_conduction_band_eV": 0.04, "doubt": "One of its states may have a widely spread carrier, so it is less sure"}], "capture_of_a_carrier": {"charge_before": 1, "captures": "hole", "zero_phonon_line_eV": 1.32, "relaxation_energy_eV": 0.39, "mean_phonon_energy_meV": 128, "huang_rhys_factor": 3.1, "classical_barrier_to_nonradiative_capture_eV": 0.55, "emission_width_at_300_K_eV": 0.53}}}}, "formation_energy_from_the_elements_in_mid_gap": {"about": "The guest comes from its element at 0 K, and any atom that it replaces returns to its own, so no compound limits their chemical potentials. The Fermi level is in the middle of HSE06's gap, and each method has its own lowest charge there. The elements have r²SCAN's structures and magnetic orders in each method, but for weak moments and moves worth under 0.05 eV, and any change that r²SCAN found in a larger supercell is added in each. Unless it's noted otherwise, the r²SCAN and rev-vdW-DF2 values are VASP's, shifted by our DFT code's difference from it on single points in r²SCAN. The HSE06 value comes from the same code and supercells as its levels, with no dispersion forces. The rev-vdW-DF2 value comes from single points in VASP on r²SCAN's structures and spins, at each charge within 0.5 eV of the lowest in r²SCAN. HSE06's and rev-vdW-DF2's formation energies haven't been checked against measurements.", "r²SCAN": {"program": "VASP, shifted towards our DFT code", "charge": 2, "energy_eV": 8.52}, "HSE06": {"program": "our DFT code", "charge": 2, "energy_eV": 8.64, "by_charge_with_fermi_level_at_valence_band_top_eV": {"+2": 6.42, "+1": 7.59}}, "rev-vdW-DF2": {"program": "VASP, shifted towards our DFT code", "charge": 2, "energy_eV": 8.72}}, "explaining_quantities": {"about": "These are for the first supercell, and the charges that came out stable, except those whose energy is only an estimate. Each functional relaxes from the last one's structure, and stops once it's predicted to gain under 8 meV more (16 in r²SCAN, after its first step), so distances may be a few hundredths of an Å off its own minimum, or still the last one's. One k-point can split bonds that should be equal, by as much as 6% for a soft centre in a narrow gap, and so a splitting of that size doesn't show a real distortion. A guest's move off its site may be false too. Orbitals are Kohn–Sham ones at the supercell's one k-point, which misses the band edges, and count from that functional's own valence-band top with no correction for the cell's charge, so they aren't transition levels. The nearest atoms needn't all be bonded.", "host_band_edges_on_r²SCAN's_structure_with_the_mean_potentials_aligned": {"r²SCAN": {"valence_band_top_eV": 0.0, "conduction_band_bottom_eV": 1.72}, "HSE06": {"valence_band_top_eV": -0.49, "conduction_band_bottom_eV": 1.74}}, "host_static_permittivity_in_r²SCAN_principal_values": [9.9, 9.9, 9.9], "r²SCAN": {"moments_and_shares": "within VASP's atomic spheres", "by_charge": {"+5": {"nearest_atoms_Å": {"C": [1.91, 1.93, 1.93, 1.93]}, "largest_move_of_a_host_atom_Å": 3.78, "the_cell's_moment_μB": 0, "highest_filled_orbital": {"eV": -0.22, "percent_on_the_guest": 0}, "lowest_empty_orbital": {"eV": 2.13, "percent_on_the_guest": 4}}, "+2": {"nearest_atoms_Å": {"Si": [2.18, 2.19, 2.19, 2.21]}, "largest_move_of_a_host_atom_Å": 3.04, "the_cell's_moment_μB": 1, "moment_on_the_guest_μB": 0.0, "highest_filled_orbital": {"percent_on_the_guest": 1}, "lowest_empty_orbital": {"eV": 1.42, "percent_on_the_guest": 0}}, "+1": {"nearest_atoms_Å": {"Si": [2.21, 2.21, 2.21, 2.23]}, "largest_move_of_a_host_atom_Å": 2.99, "the_cell's_moment_μB": 2, "moment_on_the_guest_μB": 0.01, "highest_filled_orbital": {"eV": 1.1, "percent_on_the_guest": 0}, "lowest_empty_orbital": {"eV": 2.35, "percent_on_the_guest": 3}}}}, "HSE06": {"moments_and_shares": "Hirshfeld's and Voronoi's, in our DFT code", "by_charge": {"+5": {"nearest_atoms_Å": {"C": [1.9, 1.92, 1.92, 1.92]}, "largest_move_of_a_host_atom_Å": 3.78, "the_cell's_moment_μB": 0, "highest_filled_orbital": {"eV": -0.23, "percent_on_the_guest": 0}, "lowest_empty_orbital": {"eV": 2.68, "percent_on_the_guest": 2}}, "+2": {"nearest_atoms_Å": {"Si": [2.2, 2.2, 2.21, 2.23]}, "largest_move_of_a_host_atom_Å": 3.05, "the_cell's_moment_μB": 1, "moment_on_the_guest_μB": 0.01, "highest_filled_orbital": {"percent_on_the_guest": 1}, "lowest_empty_orbital": {"eV": 2.25, "percent_on_the_guest": 1}}, "+1": {"nearest_atoms_Å": {"Si": [2.2, 2.2, 2.21, 2.23]}, "largest_move_of_a_host_atom_Å": 2.99, "the_cell's_moment_μB": 2, "moment_on_the_guest_μB": 0.03, "highest_filled_orbital": {"eV": 1.12, "percent_on_the_guest": 0}, "lowest_empty_orbital": {"eV": 2.88, "percent_on_the_guest": 2}}}}, "DD-RSH-CAM": {"moments_and_shares": "Hirshfeld's and Voronoi's, in our DFT code", "by_charge": {"+5": {"nearest_atoms_Å": {"C": [1.9, 1.92, 1.92, 1.92]}, "largest_move_of_a_host_atom_Å": 3.78, "the_cell's_moment_μB": 0, "highest_filled_orbital": {"eV": -0.24, "percent_on_the_guest": 0}, "lowest_empty_orbital": {"eV": 2.91, "percent_on_the_guest": 2}}, "+2": {"nearest_atoms_Å": {"Si": [2.2, 2.2, 2.21, 2.23]}, "largest_move_of_a_host_atom_Å": 3.04, "the_cell's_moment_μB": 1, "moment_on_the_guest_μB": 0.02, "highest_filled_orbital": {"eV": 0.79, "percent_on_the_guest": 1}, "lowest_empty_orbital": {"eV": 2.54, "percent_on_the_guest": 1}}, "+1": {"nearest_atoms_Å": {"Si": [2.21, 2.21, 2.22, 2.24]}, "largest_move_of_a_host_atom_Å": 2.99, "the_cell's_moment_μB": 2, "moment_on_the_guest_μB": 0.03, "highest_filled_orbital": {"eV": 1.1, "percent_on_the_guest": 0}, "lowest_empty_orbital": {"eV": 3.11, "percent_on_the_guest": 2}}, "0": {"nearest_atoms_Å": {"Si": [2.2, 2.21, 2.22, 2.23]}, "largest_move_of_a_host_atom_Å": 2.96, "the_cell's_moment_μB": 1, "moment_on_the_guest_μB": 0.03, "highest_filled_orbital": {"eV": 1.33, "percent_on_the_guest": 1}, "lowest_empty_orbital": {"eV": 3.13, "percent_on_the_guest": 2}}}}}, "structure": {"host": {"relaxed_in": "r²SCAN", "relaxed_by": "our DFT code", "cell": {"a": 4.357}, "sites": [["Si", "4a", 0, 0, 0], ["C", "4c", 0.25, 0.25, 0.25]], "starting_structure": "a measured one from the Crystallography Open Database"}, "defect_in_r²SCAN": {"supercell_vectors_Å": [[0.0, -4.357, 8.713], [8.713, 0.0, 4.357], [-4.357, 8.713, 0.0]], "the_16_nearest_atoms_from_the_guest_by_charge_Å": {"+5": [["C", 1.1, 1.11, 1.11], ["C", -1.1, 1.14, -1.1], ["C", -1.1, -1.1, 1.14], ["C", 1.13, -1.1, -1.1], ["Si", 2.19, 2.17, -0.03], ["Si", -0.04, 2.17, 2.19], ["Si", 2.17, -0.01, 2.2], ["Si", 2.19, -2.21, 0.01], ["Si", -2.2, -2.2, 0.18], ["Si", -2.2, 0.18, -2.2], ["Si", -2.2, 0.02, 2.21], ["Si", 0.02, 2.21, -2.21], ["Si", -2.2, 2.21, 0.02], ["Si", 0.19, -2.2, -2.21], ["Si", 0.02, -2.2, 2.22], ["Si", 2.21, 0.02, -2.21]], "+2": [["Si", -1.13, 1.54, 1.06], ["Si", -1.22, -1.27, -1.3], ["Si", 1.31, -1.26, 1.22], ["Si", 1.29, 1.26, -1.27], ["C", -2.04, -0.62, 2.07], ["C", -2.18, -0.02, -2.25], ["C", 2.28, 0.0, 2.17], ["C", 0.1, 2.28, 2.17], ["C", 0.04, -2.21, -2.26], ["C", 2.26, -2.22, -0.05], ["C", 0.11, -2.3, 2.18], ["C", 2.25, 0.02, -2.23], ["C", -2.17, -2.31, -0.13], ["C", 0.06, 2.22, -2.27], ["C", -2.21, 0.68, 2.2], ["C", 2.29, 2.23, -0.06]], "+1": [["Si", -1.13, 1.54, 1.11], ["Si", -1.22, -1.28, -1.32], ["Si", 1.34, -1.28, 1.21], ["Si", 1.31, 1.26, -1.3], ["C", -1.97, -0.66, 2.01], ["C", -2.16, -0.02, -2.28], ["C", 0.14, 2.3, 2.15], ["C", 2.3, -0.01, 2.15], ["C", 0.06, -2.21, -2.28], ["C", -2.17, 2.32, -0.16], ["C", -2.16, -2.33, -0.15], ["C", 0.16, -2.34, 2.15], ["C", 2.28, -2.23, -0.08], ["C", -2.24, 0.68, 2.17], ["C", 2.26, 0.01, -2.25], ["C", 0.07, 2.23, -2.29]]}}}, "notes": {"on all the methods": ["Charges from +5 to −3 were calculated, in a supercell of 72 atoms whose images lie 9.7 Å apart. There, at one mean-value k-point, away from Γ, VASP relaxed 143 defect structures with PBEsol, and then, with r²SCAN, the best at each charge that the defect held. A relaxation stops, often at its first step in the second functional, once it is predicted to gain under 4 meV more in the first or 8 meV in the second (16 after its first step), and that gain is counted. One that runs out of steps may have up to 50 meV left. The size correction (after Kumagai and Oba) uses a static permittivity of 9.9. Of the structures in PBEsol, 72 began from random places, at charges of +5, +3, +2, +1, 0 and −1, and one of these came to no usable end. Where PBEsol left other forms near the best there, the lowest few were relaxed in r²SCAN too. Last, twelve in PBEsol began from the best structure of a nearby charge, which led to a lower state at a charge of −1. That stage, with its finds carried to nearby charges, lowered the first supercell's own state by 0.49 eV at +3, 1.49 eV at +2, 1.62 eV at +1, 0.74 eV at 0 and 0.21 eV at −1.", "Only its likeliest places and some random ones were calculated, so a lower one may have been missed.", "A guest that takes a host atom's site, and leaves that atom between the others, can count as this defect too, but the search often misses such forms. The values aren't compared with those of the two as separate defects, which may cost less.", "At a charge of +5 it has in effect taken one Si's site in the first supercell, so the atom without a site is the host's.", "Only the nearest neighbours are listed, so longer bonds may be left out.", "Every value leaves out spin–orbit coupling, which in r²SCAN hardly changes the host's gap.", "The host was relaxed with its symmetry kept. On a coarser k-mesh that both codes took, VASP's gap with the supercell's PAW files differs from our DFT code's in HSE06 by +0.004 eV (+0.2%), and in DD-RSH-CAM by +0.025 eV (+1.0%).", "DD-RSH-CAM's share of exact exchange comes from the electronic permittivity in r²SCAN, and wasn't made self-consistent. Fitted to the screening in the random-phase approximation on r²SCAN's bands, its inverse range is 1.45 Å⁻¹.", "The search can still miss a lower structure. In 91 settled defects of a random sample, twelve further random starting structures at each charge that they held lowered the least energy at some Fermi level by over 0.1 eV in 11, in r²SCAN's first supercell. The median of those falls was 0.4 eV (17% of the gap), and the largest 1.9 eV. Counting unstable charges too, 27 of 424 states fell by over 0.1 eV. This record's values include no such further random structures.", "At a charge of +3 and −1, the search's last stage replaced its earlier state, for a gain of under 0.5 eV. That earlier state could still be the lower in a larger supercell or a hybrid.", "To scale any error here, 0.1 eV is 4.5% of this crystal's gap in HSE06. The tests and other runs of ours that the methods' notes cite mostly used earlier builds of the programs."], "on r²SCAN": ["Aligned by the mean electrostatic potential, HSE06's valence-band top lies 0.49 eV below r²SCAN's, and its conduction-band bottom 0.01 eV above r²SCAN's, whose gap is 1.72 eV with the supercell's settings. Unless it is said below, a deep level stays put while those edges move, so its depth changes by that edge's shift.", "With r²SCAN, VASP also relaxed the states that are stable or nearly so in a larger supercell, of 144 atoms whose images lie 12.7 Å apart, and corrected them likewise. That changed their energies by +0.46 eV at +5, −0.10 eV at +3, −0.16 eV at +2, −0.18 eV at +1 and +0.04 eV at 0. One more state was run in that cell, but at a charge of +4, a carrier that was held in the first cell didn't stay localised there by our test, which can be too strict, so its energy is less sure. The results include those changes, while the structures and the relaxation that follows a capture are the first cell's. Any other charge takes the change of the nearest one that was repeated. Counting from the valence-band top, the first cell alone gave (+5/+2) unsettled at 0.96 eV; (+2/+1) at 1.25 eV; (+1/0) at 2.19 eV. A still larger cell might move (+5/+2) and the formation energy by up to as much again, either way.", "The level (+5/+2) takes more than one electron at once (negative U), and there the charge +4 lies 1.30 eV higher and +3 lies 0.08 eV higher. The level (+1/0) isn't given: a further electron may well be held like the one before it, but this method can't show how deeply. It isn't known whether the defect can turn negative.", "At a charge of +1, with two unpaired electrons and 69% of the atoms' spin on two C, it has 4 Si at 2.21 to 2.23 Å, and one C atom has moved 3.0 Å away from it, and two C have formed a bond of 1.37 Å. At a charge of +2, with one unpaired electron and 66% of the atoms' spin on two C, it has 4 Si at 2.18 to 2.21 Å, and one C atom has moved 3.0 Å away from it, and two C have formed a bond of 1.32 Å. At a charge of +5, it has 4 C at 1.92 Å, and one Si atom has moved 3.8 Å away from it.", "The atoms then move, by 0.9 amu^½ Å in mass-weighted distance, and give 0.37 eV to phonons, so the emission peaks at 0.86 eV. Of that relaxation, 0.07 eV is the correction for the cell's size, mostly for the ions' polarisation beyond it. The motion and its forces are only those within the cell. That makes the band 0.50 eV wide at half its height in the cold, and 0.51 eV at 300 K. The two states' parabolas cross 0.50 eV up, which is the classical barrier to capture without light. Any error in HSE06's gap passes into these energies. Stiff modes rule the phonons' mean energy, so the Huang–Rhys factor is a lower bound. In our tests of an earlier version of this method in GaN, emission peaks were 0.15 to 0.9 eV too low, or 4 to 26% of its gap.", "At a charge of +5 the correction for the cell's size is 5.2 eV. It takes the charge as a point, and hasn't been tested here at so high a charge, so what rests on that state is less sure than usual.", "These further numbers aren't settled. By r²SCAN's own states, at +5, +4, +3, +2, +1, 0, −1, −2 and −3, (+1/0) lies 0.19 eV inside the conduction band.", "These numbers aren't settled, and are only for information. With the Fermi level at the valence-band top, the formation energy came out at 9.71 eV or less at a charge of 0. A bound isn't a run's energy, but that of the next charge with a weakly bound carrier added.", "With the Fermi level at the valence-band top, the formation energy is 6.08 eV at a charge of +4, 12.88 eV at −1, 17.05 eV at −2 and 20.69 eV at −3. By these runs those charges are never stable, and in a larger cell the defect may not keep −1, −2 and −3.", "The size correction reaches 5.2 eV in the first supercell, so the energy at a charge of +5 and +3 is less sure.", "The chemical potentials rest on energies at 0 K in r²SCAN, by our DFT code, of the elements, the host and any competing phases, each relaxed within its symmetry and searched for lower magnetic states in small cells. Those phases were picked from lists of known and predicted crystals by earlier calculations and learned potentials' estimates, so one may have been missed. Unmeasured cells that seem to be only the host with a little of the guest weren't counted.", "At a charge of +2 and +1 it has in effect taken one C's site in the first supercell, so the atom without a site is the host's."], "on HSE06": ["Our DFT code then relaxed the perfect cell and nine of the defect's structures in HSE06, on the same lattice. The perfect cell's atoms hardly moved. The valence-band top is the perfect cell's highest level, moved by HSE06's step from its k-point to the true top, and the gap of 2.2 eV is HSE06's by our DFT code.", "At each structure's end our DFT code searched for a lower electronic state, with the net spin free. The atoms were held in that search, so it can miss a state that is lower only once they have moved. For the states that count it found none more than 0.03 eV lower.", "With r²SCAN, VASP also relaxed the states that are stable or nearly so in a larger supercell, of 144 atoms whose images lie 12.7 Å apart, and corrected them likewise. That changed their energies by +0.46 eV at +5, −0.10 eV at +3, −0.16 eV at +2, −0.18 eV at +1 and +0.04 eV at 0. One more state was run in that cell, but at a charge of +4, a carrier that was held in the first cell didn't stay localised there by our test, which can be too strict, so its energy is less sure. HSE06 wasn't run in that cell, and its energies at those charges are given the same changes. A still larger cell might move a level by up to as much again, either way. Any other charge takes the change of the nearest one that was repeated.", "As the Fermi level rises through the gap, the defect's charge goes from +5 to +2, then +1, then 0. (+5/+2) lies 0.77 eV above the valence-band top and 1.46 eV below the conduction-band bottom. It takes more than one electron at once (negative U), and there the charge +4 lies 1.25 eV higher and +3 lies 0.21 eV higher. (+2/+1) lies 1.17 eV above the valence-band top and 1.05 eV below the conduction-band bottom. (+1/0) isn't settled: at a charge of 0, a further electron may well be held like the one before it, but this method can't show by how much. It isn't known whether the defect can turn negative.", "At a charge of +1, with two unpaired electrons and 55% of the atoms' spin on two C, it has 4 Si at 2.21 Å, and one C atom has moved 3.0 Å away from it, and two C have formed a bond of 1.37 Å. At a charge of +2, with one unpaired electron and 56% of the atoms' spin on two C, it has 4 Si at 2.20 to 2.23 Å, and one C atom has moved 3.0 Å away from it, and two C have formed a bond of 1.32 Å. At a charge of +5, it has 4 C at 1.92 Å, and one Si atom has moved 3.8 Å away from it.", "The defect's own relaxation in HSE06 gained 0.01 eV at +5, 0.01 eV at +4, 0.02 eV at +3, 0.03 eV at +2, 0.01 eV at +1, 0.01 eV at 0, 0.01 eV at −1, 0.02 eV at −2 and 0.02 eV at −3.", "At a charge of +1 the defect can capture a hole from the valence-band top, which frees 1.17 eV. The atoms then move, by 1.0 amu^½ Å in mass-weighted distance, and give 0.41 eV to phonons, so the emission peaks at 0.76 eV. Of that relaxation, 0.08 eV is the correction for the cell's size, mostly for the ions' polarisation beyond it. The motion and its forces are only those within the cell. By the forces that set off that motion, the phonons' mean energy is 125 meV, and so the Huang–Rhys factor is 3.3. That makes the band 0.53 eV wide at half its height in the cold, and 0.54 eV at 300 K. The two states' parabolas cross 0.36 eV up, which is the classical barrier to capture without light. Any error in HSE06's gap passes into these energies. Stiff modes rule the phonons' mean energy, so the Huang–Rhys factor is a lower bound. This hybrid's light, as it's calculated here, wasn't checked against measurement.", "At a charge of +5 the correction for the cell's size is 3.5 eV. It takes the charge as a point, and hasn't been tested here at so high a charge, so what rests on that state is less sure than usual.", "These further numbers aren't settled. By HSE06's own states, at +5, +4, +3, +2, +1, 0, −1, −2 and −3, (+1/0) lies 0.03 eV inside the conduction band.", "The search can miss holes that are trapped on separate anions, and the hybrid was given a further start for them only where its notes say so, on one choice of atoms. So a state with several holes may lie lower than any here, by some tenths of an eV or more, which would move or add levels on the valence band's side.", "At a charge of +2 and +1 it has in effect taken one C's site in the first supercell, so the atom without a site is the host's."], "on DD-RSH-CAM": ["Our DFT code then relaxed the perfect cell and nine of the defect's structures in DD-RSH-CAM, on the same lattice. The perfect cell's atoms hardly moved. The valence-band top is the perfect cell's highest level, moved by DD-RSH-CAM's step from its k-point to the true top, and the gap of 2.4 eV is DD-RSH-CAM's by our DFT code. DD-RSH-CAM's share of exact exchange falls from 100% at short range to 15% at long range, which is the inverse of the crystal's electronic permittivity, and is half way between at 0.3 Å.", "A carrier that is widely spread in r²SCAN isn't shown to be localised in the hybrid. Such an electron's level is less sure.", "At each structure's end our DFT code searched for a lower electronic state, with the net spin free. The atoms were held in that search, so it can miss a state that is lower only once they have moved. For the states that count it found none more than 0.03 eV lower.", "With r²SCAN, VASP also relaxed the states that are stable or nearly so in a larger supercell, of 144 atoms whose images lie 12.7 Å apart, and corrected them likewise. That changed their energies by +0.46 eV at +5, −0.10 eV at +3, −0.16 eV at +2, −0.18 eV at +1 and +0.04 eV at 0. One more state was run in that cell, but at a charge of +4, a carrier that was held in the first cell didn't stay localised there by our test, which can be too strict, so its energy is less sure. DD-RSH-CAM wasn't run in that cell, and its energies at those charges are given the same changes. A still larger cell might move a level by up to as much again, either way. Any other charge takes the change of the nearest one that was repeated.", "As the Fermi level rises through the gap, the defect's charge goes from +5 to +2, then +1, then 0. (+5/+2) lies 0.93 eV above the valence-band top and 1.52 eV below the conduction-band bottom. It takes more than one electron at once (negative U), and there the charge +4 lies 1.17 eV higher and +3 lies 0.19 eV higher. (+2/+1) lies 1.32 eV above the valence-band top and 1.12 eV below the conduction-band bottom. (+1/0) lies 2.41 eV above the valence-band top and 0.04 eV below the conduction-band bottom. No negative state was found to be stable in the gap (though the crossing (0/−1) lies only 0.47 eV inside the conduction band).", "That puts (+5/+2) 1.47 eV and (+2/+1) 0.99 eV below HSE06's conduction-band bottom.", "At a charge of 0, with one unpaired electron and 44% of the atoms' spin on one C, it has 4 Si at 2.20 to 2.23 Å, and one C atom has moved 3.0 Å away from it, and two C have formed a bond of 1.39 Å. At a charge of +1, with two unpaired electrons and 55% of the atoms' spin on two C, it has 4 Si at 2.21 to 2.24 Å, and one C atom has moved 3.0 Å away from it, and two C have formed a bond of 1.37 Å. At a charge of +2, with one unpaired electron and 55% of the atoms' spin on two C, it has 4 Si at 2.20 to 2.23 Å, and one C atom has moved 3.0 Å away from it, and two C have formed a bond of 1.32 Å. At a charge of +5, it has 4 C at 1.92 Å, and one Si atom has moved 3.8 Å away from it.", "The defect's own relaxation in DD-RSH-CAM gained 0.00 eV at +5, 0.01 eV at +4, 0.02 eV at +3, 0.03 eV at +2, 0.01 eV at +1, 0.01 eV at 0, 0.01 eV at −1, 0.03 eV at −2 and 0.02 eV at −3.", "At a charge of +1 the defect can capture a hole from the valence-band top, which frees 1.32 eV. The atoms then move, by 0.9 amu^½ Å in mass-weighted distance, and give 0.39 eV to phonons, so the emission peaks at 0.93 eV. Of that relaxation, 0.08 eV is the correction for the cell's size, mostly for the ions' polarisation beyond it. The motion and its forces are only those within the cell. By the forces that set off that motion, the phonons' mean energy is 128 meV, and so the Huang–Rhys factor is 3.1. That makes the band 0.53 eV wide at half its height in the cold, and 0.53 eV at 300 K. The two states' parabolas cross 0.55 eV up, which is the classical barrier to capture without light. Any error in DD-RSH-CAM's gap passes into these energies. Stiff modes rule the phonons' mean energy, so the Huang–Rhys factor is a lower bound. This hybrid's light, as it's calculated here, wasn't checked against measurement.", "At a charge of +5 the correction for the cell's size is 3.5 eV. It takes the charge as a point, and hasn't been tested here at so high a charge, so what rests on that state is less sure than usual.", "The search can miss holes that are trapped on separate anions, and the hybrid was given a further start for them only where its notes say so, on one choice of atoms. So a state with several holes may lie lower than any here, by some tenths of an eV or more, which would move or add levels on the valence band's side.", "At a charge of +2, +1 and 0 it has in effect taken one C's site in the first supercell, so the atom without a site is the host's."]}, "run_times": ["HSE06 single point, with a search for lower states, in our DFT code (72 atoms): 85 s on 8 vCPUs (AMD EPYC).", "HSE06 relaxation, with a search for lower states, in our DFT code, 2 runs (72 to 73 atoms): 34 to 163 s each on 8 vCPUs (AMD EPYC, Intel Xeon).", "HSE06 band edges of the host in our DFT code (2 atoms): 5 s on 16 vCPUs (AMD EPYC).", "HSE06 relaxation, with a search for lower states, in our DFT code, 8 runs (73 atoms): 11 to 21 s each on one H200.", "DD-RSH-CAM single point, with a search for lower states, in our DFT code (72 atoms): 107 s on 8 vCPUs (AMD EPYC).", "DD-RSH-CAM relaxation, with a search for lower states, in our DFT code, 2 runs (72 to 73 atoms): 48 to 224 s each on 8 vCPUs (AMD EPYC, Intel Xeon).", "DD-RSH-CAM band edges of the host in our DFT code (2 atoms): 7 s on 16 vCPUs (AMD EPYC).", "DD-RSH-CAM relaxation, with a search for lower states, in our DFT code, 8 runs (73 atoms): 20 to 33 s each on one H200.", "HSE06 single point, with a search for lower states, in our DFT code (73 atoms): 15 s on one H200.", "DD-RSH-CAM single point, with a search for lower states, in our DFT code (73 atoms): 19 s on one H200.", "HSE06 single point of a reference in our DFT code (2 atoms): 54 s on 8 vCPUs (AMD EPYC).", "r²SCAN single point, with a search for lower states, in our DFT code, 4 runs (72 to 73 atoms): 30 to 56 s each on 8 vCPUs (AMD EPYC).", "r²SCAN single point of a reference in our DFT code (2 atoms): 5 s on 8 vCPUs (AMD EPYC)."]}